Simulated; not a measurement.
{"formula": "BaLaIrO6", "space_group": "P312", "property": "Mössbauer parameters", "of": {"nucleus": "193Ir"}, "method": {"name": "r²SCAN", "program": "dft", "known_error": "These runs use the DFT code's usual PAW data, as the ground state did."}, "notes": ["The hyperfine field rests on the calculated magnetic order, leaves out its orbital and dipolar parts, which can be as large, and isn't given as a value. It has hardly been tested at this nucleus, and may be several times off.", "Spin–orbit coupling is left out, which can move the gradients at and beside Ir. In our tests it moved some heavy elements' by next to nothing, and Bi's in Bi₂Se₃ by over half.", "The gradients are those of the magnetic state, whose order, uneven filling of the orbitals or slight distortion can give a site a gradient or an asymmetry that the structure's symmetry forbids.", "The gradient at Ir depends on how its open d shell is filled, which spin–orbit coupling, left out here, can change. In our tests on four salts of Fe with nearly degenerate d orbitals, the splittings were mostly 1.6 to 3 times too large.", "The remaining notes are on the crystal's structure and ground state.", "Without a U, r²SCAN can turn an insulating oxide or halide with moments into a metal.", "The magnetic orders were compared without spin–orbit coupling, which is strong on Ir, and can change which is lowest.", "r²SCAN can give a metal moments that are too large, or that the real one lacks, and can choose the wrong order."], "caution": "The crystal's structure or ground state is in some doubt; see the notes after the results.", "values": {"sites": {"Ir": {"isomer_shift_mm_per_s": 1.47, "quadrupole_splitting_mm_per_s": 0.68, "Vzz_1e21_V_per_m2": 4.44, "asymmetry": 0, "Vzz_axis": "along c", "contact_hyperfine_field_T": null}}}, "structure": {"cell": {"a": 5.789, "c": 5.401}, "sites": [["Ba", "1a", 0, 0, 0], ["La", "1d", "1/3", "2/3", 0.5], ["Ir", "1f", "2/3", "1/3", 0.5], ["O", "6l", 0.3999, 0.06, 0.7007]], "relaxed_in": "r²SCAN", "starting_structure": "a calculated one from the Alexandria database"}, "ground_state": {"method": "r²SCAN", "program": "dft", "energy_above_hull_meV_per_atom": 157, "magnetic_order": "ferromagnetic"}, "notes_on_the_results": {"notes": ["The parameters are for atoms at rest. Velocities are for the γ ray of 73 keV. The splitting has the sign of eQVzz, for the ground level's tabulated quadrupole moment Q of +751 mb (Stone, IAEA, INDC(NDS)-0833, 2021).", "At Ir the calculation gives a contact hyperfine field of −65.2 T, counted as positive along the crystal's net spin moment.", "By Löwdin's projections in the DFT code, Ir's d orbitals hold 6.45 electrons, and dxy + dx²−y² − (dxz + dyz)/2 − dz² is +0.03, with z along the axis of Vzz. These counts move charge from anions to cations, so they compare only between sites with like neighbours, and to about 0.03 electron. A positive imbalance makes Vzz more positive, but uneven p orbitals, which aren't counted, often outweigh it.", "The isomer shift is against Ir metal, from the density at the nucleus by a straight line that is fitted to the measured shifts of 7 sites. So few sites make the known error itself unsure, and five of them are complex ions, which we calculated in salts of our own choice.", "The remaining notes are on the crystal's structure and ground state.", "The Ir ions lie on a symmetry axis and, by a rough count from the net moment, may have their d level partly filled. Uniform strains that split it led to no clearly lower state, but no run started from a Jahn–Teller distortion that alternates from ion to ion. So r²SCAN could have missed a gap that needs such a distortion, or an order of the orbitals or charges."]}, "run_times": {"this_property": ["r²SCAN single point with electric field gradients (9 atoms, 2,940 k-points, spin-polarised): 74 s on 16 vCPUs (Intel Xeon).", "r²SCAN single point with electric field gradients on a coarser k-mesh as a check (9 atoms, 1,452 k-points, spin-polarised): 1.8 min on 4 vCPUs (Intel Xeon).", "r²SCAN single point (9 atoms, 768 k-points, spin-polarised): 32 s on 16 vCPUs (AMD EPYC).", "Together these used 36 vCPU-minutes."]}}